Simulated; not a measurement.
{"formula": "Nb3Ir2In3", "space_group": "P-62m", "property": "orbital make-up of the electronic states", "method": {"name": "r²SCAN, with Löwdin's projections of the states", "program": "our DFT code", "known_error": "In our tests on 61 crystals, our DFT code and VASP agreed within 0.05 eV on a centre and 1 point on a share nine times in ten, but another choice of orbitals often changes a share by 10 to 60% of itself, and typically moves a centre by 0.1 eV, or by 0.3 for an early metal's d and 0.7 for a metal's p."}, "notes": ["Our DFT code projects the states on free atoms' orbitals, made orthogonal by Löwdin's method, and our own script averages over energy, so counts and shares are approximate.", "A shell's centre is the mean energy of the middle 80% of its filled states, over all its element's atoms, and its marks are the means around their 10% and 90% points. Its count includes its share of the bonds, so a formally empty shell has one too.", "Energies are from the Fermi level, and states are counted down to −12 eV, or −17 for Nb 4d, In 5s and In 5p. A shell may have gaps between its marks, so its centre is a mean and needn't be a level. Weight in a distant band can pull a mark far out, and the centre too.", "Densities of states are of both spins, and are converged to about 5%, except beside narrow peaks and in dips. Those at the Fermi level are averaged over about 0.1 eV, so beside a steep edge they take in its tail.", "The rest of the states lies in shells that aren't named, such as most elements' outer s, or in no orbital, as between the atoms. Most metals' empty p shells aren't projected on, so their neighbours' counts and shares take in part of that weight.", "These states are calculated without spin–orbit coupling, which would split In 5p and Ir 5d."], "values": {"filled_shells": {"Nb 4d": {"electrons_per_atom": 4.2, "centre_eV": -2.69, "lower_mark_eV": -5.6, "upper_mark_eV": -0.6}, "Ir 5d": {"electrons_per_atom": 7.9, "centre_eV": -3.43, "lower_mark_eV": -5.1, "upper_mark_eV": -1.6}, "In 5s": {"electrons_per_atom": 1.0, "centre_eV": -6.53, "lower_mark_eV": -9.1, "upper_mark_eV": -2.3}, "In 5p": {"electrons_per_atom": 2.2, "centre_eV": -3.59, "lower_mark_eV": -7.5, "upper_mark_eV": -0.9}}, "states_at_the_fermi_level_per_eV_per_atom": 0.53, "mean_states_per_eV_per_atom_in_ranges_from_the_fermi_level": {"−1.5 to 0 eV": 0.59, "−0.3 to 0 eV": 0.39, "0 to 0.3 eV": 0.65, "0 to 1.5 eV": 0.71}, "shares_at_the_fermi_level_percent": {"Nb 4d": 63, "Ir 5d": 17, "In 5p": 14, "In 5s": 3, "the rest": 4}, "states_at_the_fermi_level_per_eV_per_atom_of_its_element": {"Nb 4d": 0.89, "Ir 5d": 0.35, "In 5s": 0.037, "In 5p": 0.2}}, "structure": {"cell": {"a": 7.595, "c": 2.935}, "sites": [["Nb", "3f", 0.3976, 0, 0], ["Ir", "2d", "1/3", "2/3", 0.5], ["In", "3g", 0.7595, 0, 0.5]], "relaxed_in": "r²SCAN", "starting_structure": "a calculated one from the Alexandria database"}, "ground_state": {"method": "r²SCAN", "program": "our DFT code", "energy_above_hull_meV_per_atom": 53, "magnetic_order": "none"}, "notes_on_the_results": {"notes": ["Within 1.5 eV of the Fermi level the density of states, per eV and atom and averaged over about 0.1 eV, is highest (1.33) at the upper end of that range. Within 1.5 eV of the Fermi level it is lowest (0.34) at −0.30 eV."]}, "run_times": {"this_property": ["Our DFT code, r²SCAN single point with density of states (8 atoms, 432 k-points, 2,200-point k-mesh for the density of states): 2.3 min on 4 vCPUs (Intel Xeon)."]}}